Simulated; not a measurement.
{"material": "amorphous SiO₂/largely crystalline HfO₂ with an oxide layer of 75% Mo and 25% Ti", "family": "dipole layers between amorphous silica and largely crystalline hafnia", "design": {"dopant": "Mo", "codopant": "Ti", "share": 25}, "added_cations_1e14_per_cm2": {"Mo": 5.44, "Ti": 1.81}, "method": "Learned potentials made this structure. NEP89 quenched the two films, and PET-MAD relaxed them, and then, with every mass set to 25 u, melted the middle of the stack at 5000 K, held it at 3200 K for 4.5 ps, cooled it to 1400 K in 9 ps and then to 100 K, and relaxed it. r²SCAN at 500 eV (PAW, Γ point, dipole correction) then relaxed it for up to 12 steps, towards 0.12 eV/Å. Atoms tagged 0 stayed where the potentials put them, and those tagged 2 moved as one body. The undoped stacks' and crystalline oxides' values were calculated beforehand in the DFT code, with the same PAW files. A threshold shift is the vacuum step of a blank, which is the same stack with a layer of HfO₂, less this stack's.", "check_against_measurements": "This method missed its check: for six elements, differences between mean shifts were 0.32 V off, where 0.25 was allowed and predicting no change gives 0.44. That supports a large change's direction, and not its size. The other quantities are unchecked. No measured shift was compared for Mo. Measured with Ti alone, in other stacks: about +0.25 V for 1 nm of its oxide (Maeng et al., Applied Physics Letters 96, 082905, 2010).", "limits": "There is no silicon channel, gate metal or fixed charge, and the layer was put at the interface by hand. The potentials have no explicit long-range electrostatics. PET-MAD's energies favour large dipoles more than r²SCAN's do, so it probably exaggerates differences between layers. The slab's free faces can set its gap. The melt's height is fixed by an assumed volume for each oxide, which the added thickness mostly repeats.", "note": "This is one small glass. Its step scatters from glass to glass by 0.6 to 1.2 V, depending on the layer, so only the mean of many is a prediction. A state's shares are as the DFT code divides it among the atoms, and another division would give other shares.", "zero_of_the_shifts": "The blank only adds HfO₂ to HfO₂, which should shift nothing, yet its vacuum step lies 0.26 ± 0.05 V from that of the stack with no layer, for an unknown cause. So the zero of these shifts is unsure by about that much, and those from the blank were mostly more negative than the measured ones.", "threshold_shift_of_all_cells_V": {"mean": -0.298, "standard_error": 0.073, "cells": 119, "mean_from_the_stack_with_no_layer": -0.015}, "r2SCAN": {"vacuum_step_hafnia_less_silica_eV": -1.828, "slab_gap_eV": 2.484, "highest_filled_state_shares": {"O": 0.94, "Si": 0.0, "Hf": 0.04, "Mo": 0.01, "Ti": 0.01}, "lowest_empty_state_shares": {"O": 0.36, "Si": 0.0, "Hf": 0.05, "Mo": 0.59, "Ti": 0.0}, "threshold_shift_V": 0.773, "largest_force_left_eV_per_angstrom": 1.859, "dopants": {"Mo": {"effective_coordination_number": 4.2, "oxygen_bond_angstrom": 1.801, "share_of_its_oxygens_on_Si": 0.04, "share_of_its_oxygens_on_Hf": 0.63}, "Ti": {"effective_coordination_number": 4.1, "oxygen_bond_angstrom": 1.859, "share_of_its_oxygens_on_Si": 0.0, "share_of_its_oxygens_on_Hf": 0.5}}, "Si_O_Si_bridges": 47, "oxygens_on_one_Si": 2, "O_O_bonds": 0}, "structure_from_the_learned_potentials": {"cell_angstrom": [10.5, 10.5, 31.0], "elements": "O Si O O O Si Si Si Si O O Si O O Si O O Si O O O Si O O O O O Si Si Si O O O O O Si O Si O Si O O O Si Si O O O Si Si O O Si O Si O O O O O O Si O O Si O O O O O O Si Hf O O Hf O Hf O Hf O O Hf O Hf O O O O O Hf Hf Hf O O Hf O O O Hf O Hf O Hf O O O O Hf Hf Hf Hf O Hf O O O Hf O O O O O Hf O Hf O O O O Hf O O O O Hf O O O O O Hf O O O Mo O O O O O O Mo O O Mo O O Mo O O O O O O Mo Mo O Ti O O Ti O O", "tags": "000101101000011110101101111000110100010111000001100111101000011001010111222211211122221111112221221122221111221112222112212122111112211121222211111111111111111111111111111111", "positions_angstrom": [[9.705, 2.914, 5.575], [5.353, 4.503, 6.986], [2.316, 9.972, 6.1], [6.736, 3.733, 10.774], [0.91, 6.389, 7.915], [9.092, 6.453, 12.044], [6.059, 0.213, 11.742], [0.956, 6.766, 6.316], [1.549, 6.991, 11.976], [6.154, 0.969, 8.181], [7.594, 1.298, 6.013], [10.492, 2.656, 8.725], [0.578, 3.699, 7.63], [7.585, 9.041, 9.962], [3.827, 1.749, 11.558], [1.539, 7.197, 10.356], [1.434, 9.934, 10.714], [9.18, 1.547, 6.351], [5.286, 10.121, 10.42], [6.654, 5.392, 6.606], [2.962, 3.09, 11.803], [1.887, 9.9, 12.251], [1.204, 1.643, 9.103], [0.121, 8.597, 16.964], [7.978, 7.182, 12.999], [5.266, 1.514, 12.298], [8.783, 4.906, 11.675], [7.882, 5.614, 7.612], [3.874, 9.891, 6.636], [2.011, 6.292, 9.101], [0.073, 6.75, 12.604], [6.432, 6.447, 10.222], [5.508, 2.968, 6.469], [2.377, 5.643, 12.308], [10.183, 0.298, 6.002], [0.75, 9.684, 6.565], [4.953, 0.424, 5.934], [7.654, 7.443, 9.798], [9.308, 1.839, 7.95], [3.015, 4.606, 11.237], [9.668, 0.22, 9.983], [4.548, 5.017, 11.076], [0.666, 5.363, 5.493], [6.073, 1.426, 6.616], [3.725, 6.947, 6.798], [9.153, 5.271, 6.767], [5.13, 4.514, 8.607], [2.247, 4.817, 9.79], [8.289, 4.059, 10.367], [10.303, 4.247, 6.308], [4.221, 5.457, 6.341], [9.664, 3.264, 9.993], [0.695, 0.122, 9.494], [7.48, 0.812, 11.21], [5.787, 4.911, 10.067], [3.804, 10.355, 8.2], [8.944, 9.438, 12.238], [2.442, 7.147, 5.862], [4.506, 8.368, 6.561], [0.769, 9.697, 8.198], [0.193, 8.203, 6.099], [7.796, 8.803, 13.234], [5.431, 2.636, 16.843], [7.91, 7.113, 8.262], [4.909, 0.551, 9.15], [2.203, 8.348, 12.595], [7.689, 4.542, 8.833], [4.12, 1.758, 9.938], [3.37, 6.848, 8.395], [3.059, 0.494, 12.257], [9.034, 7.096, 10.559], [8.483, 10.104, 10.825], [0.873, 6.571, 25.068], [0.864, 2.569, 23.5], [0.872, 5.094, 23.685], [4.371, 1.317, 25.081], [6.629, 8.571, 19.476], [5.822, 10.485, 20.109], [2.622, 5.42, 25.501], [0.75, 2.472, 21.344], [6.203, 3.779, 21.832], [2.876, 0.244, 15.61], [6.12, 3.98, 23.974], [6.123, 0.168, 25.507], [0.869, 1.314, 25.08], [7.869, 10.347, 23.686], [4.148, 9.019, 19.863], [2.92, 6.336, 21.229], [2.663, 8.782, 21.892], [1.041, 8.706, 19.966], [4.53, 2.512, 21.397], [4.513, 7.648, 21.388], [7.871, 6.57, 25.071], [4.367, 7.818, 23.493], [0.871, 10.349, 23.679], [9.43, 5.152, 20.156], [2.619, 2.61, 25.455], [7.866, 2.57, 23.495], [2.605, 3.372, 21.851], [6.794, 9.82, 16.302], [6.123, 7.86, 25.448], [7.87, 1.318, 25.079], [4.372, 10.345, 23.692], [2.621, 3.978, 23.979], [7.862, 0.496, 20.021], [5.216, 8.134, 16.937], [7.771, 6.316, 19.724], [0.49, 3.863, 16.995], [6.12, 9.232, 23.976], [9.62, 9.234, 23.965], [7.012, 2.311, 17.913], [6.202, 5.01, 20.156], [9.605, 3.981, 14.482], [4.371, 6.565, 25.076], [2.614, 7.863, 25.446], [9.613, 2.614, 25.457], [7.866, 7.82, 23.486], [0.985, 7.384, 21.482], [7.855, 0.754, 17.076], [9.622, 5.425, 25.499], [4.37, 5.094, 23.685], [10.449, 1.55, 19.162], [9.621, 7.865, 25.436], [9.833, 10.379, 20.222], [4.367, 2.566, 23.496], [2.619, 9.231, 23.971], [1.485, 3.421, 19.548], [7.893, 9.228, 14.765], [9.646, 3.767, 21.721], [6.1, 9.052, 21.817], [7.819, 7.825, 21.229], [9.622, 0.17, 25.496], [6.121, 5.418, 25.499], [9.524, 9.069, 21.816], [2.787, 2.12, 17.449], [7.738, 2.207, 21.336], [2.616, 0.168, 25.5], [10.197, 6.155, 18.525], [7.87, 5.097, 23.683], [0.873, 7.819, 23.482], [6.118, 2.611, 25.45], [9.619, 3.982, 23.98], [6.075, 1.157, 21.888], [9.552, 1.286, 21.687], [4.28, 4.144, 20.039], [9.54, 4.481, 16.088], [9.48, 6.595, 21.546], [5.382, 0.319, 15.451], [9.378, 6.262, 16.118], [6.364, 9.428, 12.69], [7.938, 3.711, 19.73], [8.158, 3.691, 16.915], [1.454, 0.959, 14.906], [5.986, 2.219, 19.722], [1.371, 0.54, 21.026], [6.094, 7.263, 18.15], [5.423, 0.262, 18.048], [2.592, 5.681, 18.388], [2.574, 4.921, 19.865], [0.901, 5.493, 20.659], [0.349, 1.229, 16.317], [6.199, 6.438, 21.655], [2.21, 10.383, 18.423], [1.903, 2.488, 14.377], [3.838, 0.843, 20.534], [2.537, 9.944, 20.024], [9.496, 7.629, 17.734], [4.936, 6.636, 19.545], [1.071, 2.254, 17.794], [9.126, 8.607, 19.259], [0.873, 10.438, 13.431], [4.397, 1.155, 16.76], [7.701, 7.946, 17.179], [6.256, 5.53, 17.834]]}, "structure_after_r2SCAN": {"cell_angstrom": [10.5, 10.5, 31.0], "elements": "O Si O O O Si Si Si Si O O Si O O Si O O Si O O O Si O O O O O Si Si Si O O O O O Si O Si O Si O O O Si Si O O O Si Si O O Si O Si O O O O O O Si O O Si O O O O O O Si Hf O O Hf O Hf O Hf O O Hf O Hf O O O O O Hf Hf Hf O O Hf O O O Hf O Hf O Hf O O O O Hf Hf Hf Hf O Hf O O O Hf O O O O O Hf O Hf O O O O Hf O O O O Hf O O O O O Hf O O O Mo O O O O O O Mo O O Mo O O Mo O O O O O O Mo Mo O Ti O O Ti O O", "tags": "000101101000011110101101111000110100010111000001100111101000011001010111222211211122221111112221221122221111221112222112212122111112211121222211111111111111111111111111111111", "positions_angstrom": [[9.705, 2.914, 5.575], [5.353, 4.503, 6.986], [2.316, 9.972, 6.1], [6.731, 3.73, 10.77], [0.91, 6.389, 7.915], [9.108, 6.416, 12.008], [6.101, 0.228, 11.737], [0.956, 6.766, 6.316], [1.549, 6.995, 11.975], [6.154, 0.969, 8.181], [7.594, 1.298, 6.013], [10.492, 2.656, 8.725], [0.578, 3.699, 7.63], [7.627, 9.012, 10.027], [3.877, 1.768, 11.558], [1.534, 7.197, 10.357], [1.529, 9.97, 10.709], [9.18, 1.547, 6.351], [5.32, 10.132, 10.419], [6.654, 5.392, 6.606], [3.002, 3.101, 11.807], [1.958, 9.913, 12.25], [1.204, 1.643, 9.103], [0.282, 8.161, 17.152], [7.931, 7.126, 12.893], [5.324, 1.542, 12.287], [8.803, 4.865, 11.675], [7.882, 5.614, 7.612], [3.874, 9.891, 6.636], [2.011, 6.292, 9.101], [0.069, 6.753, 12.602], [6.456, 6.437, 10.234], [5.508, 2.968, 6.469], [2.374, 5.646, 12.31], [10.183, 0.298, 6.002], [0.75, 9.684, 6.565], [4.953, 0.424, 5.934], [7.683, 7.423, 9.803], [9.308, 1.839, 7.95], [3.023, 4.618, 11.238], [9.728, 0.174, 10.05], [4.548, 5.046, 11.069], [0.666, 5.363, 5.493], [6.073, 1.426, 6.616], [3.725, 6.947, 6.798], [9.153, 5.271, 6.767], [5.13, 4.514, 8.607], [2.243, 4.817, 9.794], [8.284, 4.043, 10.358], [10.303, 4.247, 6.308], [4.221, 5.457, 6.341], [9.66, 3.249, 9.99], [0.733, 0.115, 9.502], [7.537, 0.799, 11.231], [5.789, 4.914, 10.064], [3.804, 10.355, 8.2], [8.952, 9.418, 12.317], [2.442, 7.147, 5.862], [4.506, 8.368, 6.561], [0.769, 9.697, 8.198], [0.193, 8.203, 6.099], [7.766, 8.724, 13.228], [5.607, 2.19, 17.082], [7.91, 7.113, 8.262], [4.909, 0.551, 9.15], [2.219, 8.349, 12.59], [7.689, 4.542, 8.833], [4.135, 1.765, 9.936], [3.37, 6.848, 8.395], [3.137, 0.504, 12.269], [9.081, 7.034, 10.513], [8.53, 10.074, 10.882], [1.073, 6.267, 25.373], [1.064, 2.264, 23.805], [1.073, 4.79, 23.989], [4.571, 1.013, 25.385], [6.855, 8.22, 19.811], [6.011, 10.082, 20.444], [2.822, 5.116, 25.805], [0.928, 2.163, 21.72], [6.405, 3.489, 22.159], [3.145, 0.819, 15.481], [6.32, 3.676, 24.279], [6.323, -0.136, 25.811], [1.069, 1.01, 25.385], [8.069, 10.043, 23.991], [4.369, 8.665, 20.216], [3.182, 5.944, 21.601], [2.781, 8.533, 22.149], [1.252, 8.492, 20.125], [4.718, 2.226, 21.661], [4.69, 7.257, 21.701], [8.071, 6.266, 25.376], [4.567, 7.513, 23.797], [1.071, 10.045, 23.983], [9.68, 4.837, 20.452], [2.82, 2.306, 25.759], [8.066, 2.266, 23.799], [2.775, 3.062, 22.12], [6.846, 9.334, 16.462], [6.323, 7.556, 25.753], [8.07, 1.014, 25.383], [4.572, 10.041, 23.996], [2.821, 3.674, 24.283], [7.966, 0.366, 20.111], [5.382, 7.763, 17.283], [7.962, 5.948, 19.964], [0.586, 3.628, 17.163], [6.32, 8.928, 24.281], [9.82, 8.93, 24.269], [7.148, 1.724, 18.229], [6.394, 4.559, 20.328], [9.422, 3.592, 14.775], [4.571, 6.26, 25.38], [2.814, 7.559, 25.75], [9.813, 2.31, 25.761], [8.066, 7.516, 23.79], [1.009, 7.296, 21.766], [7.933, 0.247, 17.186], [9.822, 5.121, 25.803], [4.57, 4.79, 23.99], [10.537, 0.947, 18.991], [9.821, 7.561, 25.74], [9.986, 10.095, 20.336], [4.567, 2.262, 23.8], [2.819, 8.927, 24.275], [1.268, 3.247, 19.955], [7.802, 8.92, 14.81], [9.878, 3.487, 22.098], [6.305, 8.721, 22.148], [7.94, 7.406, 21.524], [9.822, -0.134, 25.801], [6.321, 5.114, 25.804], [9.825, 8.757, 22.061], [2.868, 1.817, 17.9], [7.933, 1.956, 21.617], [2.816, -0.136, 25.804], [10.377, 5.794, 18.755], [8.07, 4.793, 23.988], [1.073, 7.515, 23.786], [6.318, 2.307, 25.754], [9.819, 3.678, 24.284], [6.281, 0.868, 22.085], [9.719, 0.97, 21.828], [4.38, 3.894, 20.37], [9.517, 4.108, 16.378], [9.598, 6.27, 21.865], [5.225, -0.268, 15.9], [9.313, 5.886, 16.418], [6.374, 9.451, 12.711], [8.25, 3.382, 20.102], [8.275, 3.19, 17.309], [1.619, 1.165, 14.787], [6.116, 2.285, 19.986], [1.527, 0.345, 21.023], [6.289, 6.893, 18.476], [5.61, 0.081, 18.501], [2.758, 5.327, 18.779], [2.646, 4.601, 20.267], [1.078, 5.461, 20.949], [0.605, 1.124, 16.278], [6.393, 6.092, 21.924], [2.765, 9.95, 18.591], [1.733, 2.712, 14.238], [4.052, 0.525, 20.829], [2.765, 9.622, 20.234], [9.646, 7.253, 17.978], [5.148, 6.292, 19.841], [1.128, 1.96, 17.905], [9.346, 8.258, 19.521], [1.007, 10.485, 13.453], [4.447, 0.849, 17.088], [7.854, 7.659, 17.458], [6.455, 5.166, 18.116]]}, "run_times": ["melt and quench of 2 cells with the learned potential PET-MAD, 64 runs (174 atoms): 2,381 to 6,620 s each on 4 vCPUs (AMD EPYC, Intel Xeon).", "r²SCAN relaxation, 127 runs (174 atoms): 99 to 1,526 s each on 16 vCPUs (AMD EPYC, Intel Xeon).", "HSE06 single point, 4 runs (174 atoms): 614 to 946 s each on 16 vCPUs (AMD EPYC, Intel Xeon)."]}